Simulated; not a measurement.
{"formula": "Cs2TiW3O12", "space_group": "R-3m", "property": "orbital make-up of the electronic states", "method": {"name": "r²SCAN, with Löwdin's projections of the states", "program": "our DFT code", "known_error": "In our tests on 61 crystals, our DFT code and VASP agreed within 0.05 eV on a centre and 1 point on a share nine times in ten, but another choice of orbitals often changes a share by 10 to 60% of itself, and typically moves a centre by 0.1 eV, or by 0.3 for an early metal's d and 0.7 for a metal's p."}, "notes": ["Our DFT code projects the states on free atoms' orbitals, made orthogonal by Löwdin's method, and our own script averages over energy, so counts and shares are approximate.", "A shell's centre is the mean energy of the middle 80% of its filled states, over all its element's atoms, and its marks are the means around their 10% and 90% points. Its count includes its share of the bonds, so a formally empty shell has one too.", "What a shell has below the lowest energy that is counted, as in the 2s bands of N, O and F, is left out, so its count can be short.", "Energies are from the valence-band top, and states are counted down to −12 eV, or −17 for Cs 5p. A shell may have gaps between its marks, so its centre is a mean and needn't be a level. Weight in a distant band can pull a mark far out, and the centre too.", "The shares of the highest filled and the lowest empty state are means over any states that are degenerate with them. Those within 0.3 eV can differ, since a flatter band nearby can outweigh that state.", "The rest of the states lies in shells that aren't named, such as most elements' outer s, or in no orbital, as between the atoms. Most metals' empty p shells aren't projected on, so their neighbours' counts and shares take in part of that weight.", "The empty d shell of Cs isn't projected on, so the other atoms' shares take in part of that weight.", "These states are calculated without spin–orbit coupling, which would split Cs 5p and W 5d.", "The remaining notes are on the crystal's structure and ground state.", "The gap in r²SCAN is typically 20 to 30% too narrow, by our tests.", "With spin–orbit coupling a gap in r²SCAN is usually too narrow, so it needn't be nearer the real one than the gap without."], "values": {"filled_shells": {"Cs 5p": {"electrons_per_atom": 6.0, "centre_eV": -6.15, "lower_mark_eV": -6.4, "upper_mark_eV": -5.2}, "Ti 3d": {"electrons_per_atom": 1.9, "centre_eV": -2.74, "lower_mark_eV": -4.9, "upper_mark_eV": -1.1}, "W 5d": {"electrons_per_atom": 3.0, "centre_eV": -4.12, "lower_mark_eV": -6.1, "upper_mark_eV": -1.9}, "O 2p": {"electrons_per_atom": 4.9, "centre_eV": -2.25, "lower_mark_eV": -5.1, "upper_mark_eV": -0.3}}, "shares_within_0.3_eV_of_the_valence_band_top_percent": {"O 2p": 97, "W 5d": 1, "the rest": 2}, "shares_within_0.3_eV_of_the_conduction_band_bottom_percent": {"W 5d": 69, "O 2p": 26, "Ti 3d": 1, "the rest": 3}, "shares_of_the_highest_filled_state_percent": {"O 2p": 97, "W 5d": 1, "the rest": 1}, "shares_of_the_lowest_empty_state_percent": {"W 5d": 68, "O 2p": 18, "Ti 3d": 9, "the rest": 4}}, "structure": {"cell": {"a": 7.284, "c": 17.698}, "sites": [["Cs", "6c", 0, 0, 0.371], ["Ti", "3a", 0, 0, 0], ["W", "9d", 0.5, 0, 0.5], ["O", "18h", 0.1232, 0.8768, 0.1879], ["O", "18h", 0.1242, 0.8758, 0.9347]], "relaxed_in": "r²SCAN", "starting_structure": "a calculated one from the Materials Project"}, "ground_state": {"method": "r²SCAN", "program": "our DFT code", "energy_above_hull_meV_per_atom": 0, "magnetic_order": "none"}, "notes_on_the_results": {"notes": ["The highest energy at which Cs 5p holds most of the states is −5.86 eV, with no empty range between that and the next filled states."]}, "run_times": {"this_property": ["Our DFT code, r²SCAN single point with density of states (18 atoms, 5×5×5 k-mesh, 10×10×10 k-mesh for the density of states): 46 s on 16 vCPUs (Intel Xeon)."]}}